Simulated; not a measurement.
{"formula": "GaTe", "space_group": "C2/m", "property": "sound speeds, the Debye temperature, and rough estimates of the thermal conductivity", "method": {"name": "Christoffel's equation for sound, starting from the crystal as relaxed in rVV10", "program": "VASP 6.6.1", "run_in": "rVV10", "by_quantity": ["Debye temperature, longitudinal speed of sound, transverse speed of sound: rVV10, from the elastic constants"], "in_general": "The elastic constants, from strained cells in the ground state's own method, give the speeds and the Debye temperature. Cahill's model gives the conductivity of a glass, and Slack's formula a rough one for the crystal, with no scattering calculated and the anharmonicity guessed from Poisson's ratio. In our test on 51 measured crystals, with r²SCAN's elastic constants, Slack's was typically off by a factor of 2.6, either way. The ground state's own program gives the stresses. Our own scripts fit the elastic constants to them, and apply the published formulas."}, "structure": {"cell": {"a": 17.498, "b": 4.197, "c": 10.59, "beta": 102.98}, "sites": [["Ga", "4i", 0.0634, 0, 0.0812], ["Ga", "4i", 0.2591, 0, 0.7026], ["Ga", "4i", 0.3648, 0, 0.5815], ["Te", "4i", 0.0374, 0, 0.3289], ["Te", "4i", 0.343, 0, 0.3198], ["Te", "4i", 0.342, 0, 0.9535]], "relaxed_in": "rVV10", "starting_structure": "a measured one from the Crystallography Open Database"}, "values": {"longitudinal_sound_speed_of_a_polycrystal_in_km/s": 2.96, "shear_sound_speed_of_a_polycrystal_in_km/s": 1.68, "Debye_mean_of_the_sound_speeds_in_km/s": 1.8, "highest_sound_speed_in_any_direction_in_km/s": 3.63, "lowest_sound_speed_in_any_direction_in_km/s": 1.16, "acoustic_impedance_of_a_polycrystal_in_MRayl": 15.3, "Debye_temperature_from_the_elastic_constants_in_K": 169, "least_lattice_thermal_conductivity_at_300_K_by_Cahill's_model_in_W/(m_K)": 0.34, "lattice_thermal_conductivity_at_300_K_by_Slack's_formula_in_W/(m_K)": 1.3}, "notes_on_the_results": {"notes": ["Sound, from the elastic constants by VASP's rVV10: in a polycrystal 2.96 km/s lengthwise and 1.68 in shear, from a bulk modulus of 25.8 GPa, a shear modulus of 14.7 GPa and a density of 5.19 g/cm³. Its acoustic impedance is 15.3 MRayl.", "The three waves' speeds in km/s are 2.64, 2.00 and 1.40 along a; 3.61, 2.17 and 1.16 along b; 3.39, 1.40 and 1.25 along c. Over all directions they range from 1.16 to 3.63.", "Debye temperature: 169 K, from a mean speed of 1.80 km/s, which is over the single crystal's directions and weights the slowest waves most.", "Cahill's model gives 0.34 W/(m K) at 300 K for the conductivity that its lattice would have as a glass, which is roughly the least that it could have.", "Slack's formula gives 1.3 W/(m K) at 300 K, for 12 atoms in the primitive cell and a Grüneisen parameter of 1.55, which is only guessed from Poisson's ratio, 0.26. No scattering of phonons was calculated."]}, "run_times": {"this_calculation": ["The learned potential PET-OMat, finite-difference Hessian to precondition DFT's relaxation, 9 runs (12 atoms): 11 to 12 s each on 4 vCPUs (AMD EPYC), summing to 1.7 min.", "VASP, rVV10 relaxation in a fixed cell for the elastic constants, 9 runs (12 atoms, 144 k-points): from 6.5 min to 13 min (both of those: 3 steps) on 16 vCPUs, summing to 83 min.", "VASP, rVV10 single point for the elastic constants (12 atoms, 144 k-points): 3.1 min on 16 vCPUs (AMD EPYC).", "Together these used 23 vCPU-hours."]}}